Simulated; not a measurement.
{"formula": "SrZnAsF", "space_group": "P4/nmm", "property": "surface energy and band edges", "of": {"face": "(1 0 1)", "termination": "As, with ZnF at 0.63 Å beneath it as cut"}, "method": {"name": "r²SCAN on a slab, with HSE06 for the band edges that are marked so", "program": "dft", "known_error": "In our tests on ten faces, ionisation energies were on average 0.4 eV off in HSE06 and 0.8 in r²SCAN, and up to 1.1 and 1.7 too low (MgO), and seven faces' affinities 0.3 and 0.4 eV off on average, and up to 0.9 and 1.2; the surface energy is untested."}, "notes": ["The band edges are the crystal's own, and leave out the face's states in the gap.", "The cut breaks 9.8 Sr–As (3.32 Å), 4.9 Sr–F (2.48 Å), 4.9 Zn–As (2.56 Å) and 4.9 Zn–Zn (2.90 Å) bonds per nm², for the two new faces together.", "The Zn–Zn pairs were taken for bonds by their distances alone. Here those atoms are at most weakly bonded to each other, so those pairs are better read as contacts.", "The slab is bare and stoichiometric. A learned potential (PET-OMat) chose its cut and starting positions, from which r²SCAN relaxed it, with its middle held. A reconstruction may have been missed."], "values": {"surface_energy_J_per_m2": 0.69, "ionisation_energy_eV": 4.47, "electron_affinity_eV": 3.4, "ionisation_energy_hse06_eV": 4.69, "electron_affinity_hse06_eV": 3.18, "gap_at_face_eV": 0.94, "filled_surface_states_above_valence_top_eV": 0.13, "tensile_surface_stress_averaged_over_directions_N_per_m": 0.6, "outer_atoms_move_out_from_slab_middle_A": {"As": 0.01}}, "structure": {"origin_choice": 2, "cell": {"a": 4.099, "c": 9.124}, "sites": [["Sr", "2c", 0.25, 0.25, 0.3468], ["Zn", "2a", 0.75, 0.25, 0], ["As", "2c", 0.25, 0.25, 0.8318], ["F", "2b", 0.75, 0.25, 0.5]], "relaxed_in": "r²SCAN", "starting_structure": "a calculated one from the Materials Project", "slab": {"atoms": 40, "thickness_A": 18.7, "surface_cell": {"a": 4.1, "b": 10.0, "gamma": 90.0}}}, "ground_state": {"method": "r²SCAN", "program": "dft", "energy_above_hull_meV_per_atom": 0, "magnetic_order": "none"}, "notes_on_the_results": {"notes": ["Another cut of this face gives 0.71 J/m².", "The remaining notes are on the crystal's structure and ground state.", "At its size, the gap in r²SCAN is typically 20 to 40% too narrow, by our tests, and can be under half the real one."]}, "run_times": {"this_property": ["The learned potential PET-OMat, first guess at the structure, which DFT may not use (8 atoms): 17 s on 4 vCPUs (AMD EPYC).", "The learned potential PET-OMat, screening and relaxations of candidate slabs, 3 runs (at most 128 atoms): from 44 s (1 face) to 2.6 min (12 faces) on 16 vCPUs, summing to 4.2 min.", "r²SCAN relaxation in a fixed cell, 2 runs (8 k-points, cell with vacuum, 5 steps): 50 s (32 atoms) and 72 s (24 atoms) on 4 vCPUs.", "r²SCAN relaxation in a fixed cell, 6 runs (8 k-points, cell with vacuum): from 16 s (24 atoms, 5 steps) to 43 s (48 atoms, 6 steps) on 16 vCPUs (AMD EPYC), summing to 3.0 min.", "r²SCAN single point, 11 runs: from 6 s (8 atoms, 80 k-points) to 47 s (32 atoms, 10 k-points, cell with vacuum) on 4 vCPUs, summing to 4.3 min.", "r²SCAN single point, 4 runs (cell with vacuum): from 16 s (40 atoms, 10 k-points) to 29 s (40 atoms, 15 k-points) on 16 vCPUs (AMD EPYC), summing to 96 s.", "r²SCAN single point with band energies, 4 runs (bands at 21 k-points, cell with vacuum): from 30 s (40 atoms, 15 k-points) to 58 s (40 atoms, 10 k-points) on 16 vCPUs (AMD EPYC), summing to 2.9 min.", "r²SCAN single point with band energies, 2 runs (8 atoms, bands at 1 k-point): 7 s (75 k-points) and 8 s (147 k-points) on 4 vCPUs (AMD EPYC).", "HSE06 single point (8 atoms, 147 k-points): 14 s on 16 vCPUs (AMD EPYC).", "HSE06 single point, 4 runs (cell with vacuum): from 3.5 min (32 atoms, 3 k-points) to 5.1 min (24 atoms, 6 k-points) on 16 vCPUs (AMD EPYC), summing to 17 min.", "Together these used 8.1 vCPU-hours.", "These runs were for 4 cuts of its faces together."]}}